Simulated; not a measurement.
{"formula": "CH4LiO3P", "space_group": "P2_1/c", "property": "Bader charges", "method": {"name": "r²SCAN+rVV10, with Bader's analysis of the density", "program": "our DFT code", "known_error": "In our tests on over 100 crystals, our DFT code's and VASP's mean charges of an element differed by 0.01 e in the median, and by about 0.3 e at most, in perchlorates, where our DFT code's match a calculation with all the electrons."}, "notes": ["Sites are numbered by element in the order of the structure's list, and are given only where an element's atoms differ by 0.05 e or more.", "A Bader charge is not an oxidation state: in a salt it's usually smaller, and in an alloy it also counts how the atoms share the space.", "Our own script averages the atoms' charges, and gives any maximum of the density on a bond between two like atoms of a non-metal or metalloid to those atoms.", "The remaining notes are on the crystal's structure and ground state.", "The gap in r²SCAN+rVV10 is typically 20 to 30% too narrow, by our tests."], "values": {"mean_charges_e": {"Li": 0.9, "H": 0.21, "C": -0.77, "P": 3.68, "O": -1.56}, "charges_of_unlike_sites_e": {"H1": 0.66, "H2": 0.09, "H3": 0.05, "H4": 0.05, "O1": -1.61, "O2": -1.59, "O3": -1.47}, "mean_basin_volumes_Å3": {"Li": 3.0, "H": 5.7, "C": 13.2, "P": 3.5, "O": 17.9}}, "structure": {"cell": {"a": 9.185, "b": 4.577, "c": 9.256, "beta": 96.82}, "sites": [["Li", "4e", 0.0062, 0.0949, 0.1405], ["H", "4e", 0.2244, 0.6734, 0.538], ["H", "4e", 0.3368, 0.1298, 0.7691], ["H", "4e", 0.4085, 0.0107, 0.2973], ["H", "4e", 0.4489, 0.221, 0.9339], ["C", "4e", 0.3648, 0.1995, 0.35], ["P", "4e", 0.2044, 0.0953, 0.429], ["O", "4e", 0.0962, 0.5586, 0.8189], ["O", "4e", 0.1415, 0.1329, 0.9945], ["O", "4e", 0.2595, 0.6219, 0.057]], "relaxed_in": "r²SCAN+rVV10", "starting_structure": "a measured one from the Crystallography Open Database"}, "ground_state": {"method": "r²SCAN+rVV10", "program": "our DFT code", "energy_above_hull_meV_per_atom": 27, "magnetic_order": "none"}, "run_times": {"this_property": ["Our DFT code, r²SCAN+rVV10 single point with Bader charges (40 atoms, 96 k-points): 15 s on 16 vCPUs (AMD EPYC)."]}}